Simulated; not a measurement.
{"formula": "Cu2Ga2Te3Se", "space_group": "C2", "property": "second-order optical susceptibility", "method": {"name": "r²SCAN perturbation theory to third order, for the electrons at low frequency with the ions held, on the structure from r²SCAN+rVV10", "program": "The DFT code, with our own scripts for the figures over directions", "known_error": "The error of these figures isn't known, since our tests against measurement counted no such run."}, "notes": ["The response has local fields but no excitons, and keeps r²SCAN's own gap, which is about 0.7 eV on its k-mesh, though a mesh can miss the band edges.", "Copper's filled 3d levels lie too high in r²SCAN, which often makes the gap far too narrow, so the electrons' response may be several times too large.", "The values leave out spin–orbit coupling.", "The remaining notes are on the crystal's structure and ground state.", "r²SCAN+rVV10 puts Cu's and Ag's filled d levels too high, so such a compound's gap is typically 0.6 to 1.1 eV too narrow, and can close.", "With spin–orbit coupling a gap in r²SCAN+rVV10 is usually too narrow, so it needn't be nearer the real one than the gap without."], "caution": "Some of these results are doubtful; see the notes after them.", "values": {"powder_d_pm_per_V": null, "largest_d_with_pump_and_harmonic_polarised_alike_pm_per_V": null}, "structure": {"cell": {"a": 13.085, "b": 5.904, "c": 5.892, "beta": 116.36}, "sites": [["Cu", "4c", 0.1189, 0, 0.8558], ["Ga", "4c", 0.1216, 0.4752, 0.3824], ["Te", "2a", 0, 0.7449, 0], ["Te", "4c", 0.2497, 0.736, 0.7633], ["Se", "2b", 0, 0.2322, 0.5]], "relaxed_in": "r²SCAN+rVV10", "starting_structure": "a calculated one from the Open Quantum Materials Database"}, "ground_state": {"method": "r²SCAN+rVV10", "program": "dft", "energy_above_hull_meV_per_atom": 12, "magnetic_order": "none"}, "notes_on_the_results": {"notes": ["This run failed a check, so its figures are only in these notes, as calculated, and aren't given as values. In r²SCAN+rVV10 the least direct gap is only 0.69 eV, under our limit of 0.7 eV, below which a response of third order depends strongly on the gap, and may not be converged.", "d = χ⁽²⁾/2 in pm/V, with x along a, y along b and z normal to both: d₂₃ = +130, d₁₆ = −120, d₁₄ = +111, d₂₂ = +13.3, and symmetry gives the rest.", "Kurtz and Perry's root mean square over orientations, as for a powder, is 142 pm/V. With the pump and its harmonic polarised alike, d reaches 202 pm/V, at θ = 41° from z and φ = 64° from x.", "The electrons' refractive index at low frequency is 3.311 for light polarised at θ = 17° from z and φ = 0° from x; 3.324 along b; 3.383 at θ = 73° from z and φ = 180° from x (x lies along a, and z is normal to a and b). Miller's ratio, the powder's d over the cube of the mean susceptibility of 10.2, is 0.135 pm/V. The run bounds its own numerical error at 0.02 pm/V in an entry of d."]}, "run_times": {"this_property": ["r²SCAN DFPT Raman tensors and χ⁽²⁾ with their ground state (8 atoms, 4×4×4 k-mesh, 9×9×9 k-mesh for the density and further k-points of its own for the field's response): 58 min on 16 vCPUs (AMD EPYC)."]}}